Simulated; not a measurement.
{"material": "CuSe₂ on 4H-SiC(0001)", "family": "contacts to silicon carbide", "design": {"semiconductor": "4H-SiC", "face": "(0001)", "contact": "CuSe2"}, "name": "CuSe₂ on 4H-SiC(0001)", "semiconductor": "4H-SiC", "semiconductor_face": "(0001)", "contact": "CuSe2", "contact_structure": "relaxed from COD 4105298", "contact_space_group": "Pnnm", "spin": "none, so any magnetic order is left out", "terminating_element": null, "segregated_element": null, "method": "Periodic cells of alternating semiconductor and contact, each with two interfaces and its own orientation of the contact, which takes the strain. The learned potential PET-MAD chose each cell's endings and arrangement. Our DFT code then relaxed all but the semiconductor's middle in r²SCAN (PAW, 480 eV). A barrier joins r²SCAN's Fermi level to the bulk's HSE06 band edges through the electrostatic potential in that middle, with spin–orbit coupling in the valence edge. It is the named face's, and the interface energy is the mean of that face's and the opposite one's. The interface energy is against the bulk semiconductor and the strained contact, whose strain energy is the learned potential's, at the chemical potentials given, which are in the middle of any range that is left free, and against the pure element for any added atoms. That with no reservoir has each cell at the potentials that favour it least, of those that the two crystals allow. A relaxation has settled once its forces are under 0.12 eV/Å and the next step promises under 0.03 eV, or once they are under 0.35 eV/Å and two steps have gained under 0.03 eV.", "check_against_measurements": {"summary": "This method failed its comparison with measurements on such contacts. Against 8 published barriers of cleanly laid or reacted contacts on bare 6H-SiC, it was 0.39 eV off (root mean square), and 0.18 eV too high on average. Seven more, on oxygen-covered 3C-SiC, were 0.71 eV too low. Over all 15, the difference between two contacts was 0.51 eV off, which is worse than the 0.41 eV of predicting none, and had the right sign in only 12 of 23 pairs that differ by 0.2 eV or more. Most compounds, and interface energies, are unchecked. The calculated gaps are 0.11 to 0.14 eV under the measured ones in Hara's thesis (Kyoto University). So these values are this method's, and aren't known to be a real contact's.", "properties": {}}, "notes": ["on this polar face the barrier is rough, as the potential's slope in the semiconductor's middle is followed in a straight line to the face", "every interface is clean and at 0 K; the search lets the outer 3 to 4 Å of each crystal mix, which for a reactive metal can take up most or all of the contact, as that may be only 11 Å thick", "the search is short and can miss the lowest arrangement, and the barriers have no image lowering or band bending", "the k-mesh is shifted to leave out the zone's centre, so states at a band's very edge aren't sampled; a negative barrier means that the Fermi level lies in the band, and its size is rough", "VASP supplied the band edges' small steps from the k-mesh to the true extrema, and the spin–orbit shift", "the search could add or remove outer atoms, so the element that meets the contact needn't be the one that usually ends this face"], "electron_barrier_eV": 0.24, "hole_barrier_eV": 2.9, "hse06_band_gap_eV": 3.14, "interface_energy_J_per_m2": 1.17, "interface_energy_with_no_reservoir_J_per_m2": 1.58, "values_are": "means over the cells", "cells_without_a_result": 0, "barrier_standard_error_eV": 0.19, "barrier_standard_error_is": "from the 0.27 eV by which such a contact's cells usually scatter", "chemical_potentials_against_the_elements_eV": {"Si": -0.36, "C": -0.36, "Cu": -0.2, "Se": -0.1}, "cells": [{"contact_face": "(001)", "contact_strains_percent": [6.0, -0.7], "area_angstrom2": 32.8, "formula": "C36Cu6Se15Si40", "electron_barrier_eV": 0.41, "hole_barrier_eV": 2.72, "interface_energy_J_per_m2": 1.04, "rough_electron_barrier_at_the_opposite_face_eV": 1.85, "k_mesh": [6, 4, 1], "largest_force_eV_per_angstrom": 0.136, "relaxation_settled": true, "thickest_mixed_layer_angstrom": 0.1, "contact_atoms": 21, "contact_atoms_over_3.6_angstrom_from_the_semiconductors": 13, "structure_from_the_learned_potential": {"lattice_angstrom": [[0.0, 5.327, 0.0], [-6.152, 0.0, 0.0], [-2.772, 2.254, 39.323]], "species": ["Cu", "Se", "Se", "Se", "Se", "Cu", "Si", "Si", "Si", "C", "C", "C", "C", "Si", "Si", "Si", "Si", "C", "C", "C", "C", "Si", "Si", "Si", "Si", "C", "C", "C", "C", "Si", "Si", "Si", "Si", "C", "C", "C", "C", "Si", "Si", "Si", "Si", "C", "C", "C", "C", "Si", "Si", "Si", "Si", "C", "C", "C", "C", "Si", "Si", "Si", "Si", "C", "C", "C", "C", "Si", "Si", "Si", "Si", "C", "C", "C", "C", "Si", "Si", "Si", "Si", "C", "C", "C", "C", "Si", "Si", "Si", "Si", "Se", "Se", "Si", "Se", "Se", "Se", "Cu", "Se", "Se", "Cu", "Cu", "Se", "Se", "Se", "Se", "Cu"], "cartesian_positions_angstrom": [[-4.793, 5.12, -16.689], [-0.877, 0.73, -16.218], [-2.503, 4.336, -16.089], [-5.969, 3.727, -13.626], [-3.507, 1.361, -13.625], [-1.372, 2.401, -12.364], [-4.218, 3.046, -12.259], [-0.54, 0.138, -12.22], [-2.839, 4.994, -12.148], [-4.593, 2.682, -10.439], [-0.013, 5.314, -10.404], [-1.541, 2.653, -10.379], [-3.084, 0.002, -10.327], [-0.012, 1.792, -9.819], [-3.046, 1.789, -9.776], [-4.629, 4.453, -9.761], [-1.537, 4.397, -9.742], [-6.139, 1.774, -7.901], [-4.625, 4.436, -7.875], [-3.082, 1.777, -7.877], [-1.538, 4.436, -7.857], [-1.533, 0.892, -7.255], [-4.615, 0.888, -7.247], [-6.154, 3.542, -7.242], [-3.08, 3.549, -7.241], [-6.151, 3.548, -5.347], [-1.535, 0.891, -5.354], [-3.078, 3.552, -5.347], [-4.614, 0.886, -5.35], [-4.615, 4.439, -4.725], [-6.151, 1.774, -4.725], [-1.538, 4.441, -4.729], [-3.076, 1.775, -4.727], [-4.614, 4.44, -2.836], [-6.152, 1.776, -2.836], [-1.538, 4.44, -2.836], [-3.076, 1.776, -2.836], [-3.076, 5.327, -2.205], [-4.614, 2.664, -2.205], [0.0, 0.0, -2.205], [-1.538, 2.664, -2.205], [-3.076, 5.327, -0.312], [-4.614, 2.664, -0.312], [0.0, 0.0, -0.312], [-1.538, 2.664, -0.312], [-4.614, 4.44, 0.312], [-6.152, 1.776, 0.312], [-1.538, 4.44, 0.312], [-3.076, 1.776, 0.312], [-4.614, 4.44, 2.199], [-6.152, 1.776, 2.199], [-1.538, 4.44, 2.199], [-3.076, 1.776, 2.199], [-6.152, 3.552, 2.83], [-1.538, 0.888, 2.83], [-3.076, 3.552, 2.83], [-4.614, 0.888, 2.83], [-6.149, 3.552, 4.733], [-1.536, 0.887, 4.734], [-3.072, 3.554, 4.732], [-4.615, 0.892, 4.737], [-4.612, 4.441, 5.34], [-6.156, 1.778, 5.348], [-1.534, 4.437, 5.344], [-3.072, 1.778, 5.341], [-4.607, 4.44, 7.243], [-3.073, 1.781, 7.246], [-1.529, 4.436, 7.255], [-0.011, 1.78, 7.262], [-3.066, 5.332, 7.84], [-4.614, 2.66, 7.846], [-6.142, 5.328, 7.854], [-1.55, 2.669, 7.886], [-3.057, 5.331, 9.742], [-4.622, 2.65, 9.755], [-6.125, 5.33, 9.783], [-1.566, 2.676, 9.869], [-4.575, 4.417, 10.319], [-6.149, 1.784, 10.357], [-1.522, 4.489, 10.374], [-3.129, 1.748, 10.429], [-4.29, 4.159, 12.583], [-6.119, 1.781, 12.678], [-3.526, 1.047, 12.713], [-1.421, 5.059, 12.706], [-3.408, 1.709, 14.958], [-5.214, 0.17, 15.719], [-1.222, 1.15, 16.062], [-2.151, 4.84, 17.529], [-0.599, 3.033, 17.471], [-4.562, 4.22, 17.711], [-1.414, 1.358, 19.133], [-5.173, 0.592, 19.478], [-3.684, 2.406, 19.139], [-2.138, 5.562, 21.274], [-0.562, 3.806, 21.338], [-4.498, 4.81, 21.668]]}, "structure_relaxed_in_r2scan": {"lattice_angstrom": [[0.0, 5.327, 0.0], [-6.152, 0.0, 0.0], [-2.615, 2.453, 39.557]], "species": ["Cu", "Se", "Se", "Se", "Se", "Cu", "Si", "Si", "Si", "C", "C", "C", "C", "Si", "Si", "Si", "Si", "C", "C", "C", "C", "Si", "Si", "Si", "Si", "C", "C", "C", "C", "Si", "Si", "Si", "Si", "C", "C", "C", "C", "Si", "Si", "Si", "Si", "C", "C", "C", "C", "Si", "Si", "Si", "Si", "C", "C", "C", "C", "Si", "Si", "Si", "Si", "C", "C", "C", "C", "Si", "Si", "Si", "Si", "C", "C", "C", "C", "Si", "Si", "Si", "Si", "C", "C", "C", "C", "Si", "Si", "Si", "Si", "Se", "Se", "Si", "Se", "Se", "Se", "Cu", "Se", "Se", "Cu", "Cu", "Se", "Se", "Se", "Se", "Cu"], "cartesian_positions_angstrom": [[-4.85, 5.049, -16.772], [-0.935, 0.68, -16.343], [-2.572, 4.297, -16.176], [-5.974, 3.749, -13.65], [-3.476, 1.392, -13.635], [-1.327, 2.445, -12.353], [-4.231, 3.055, -12.264], [-0.555, 0.136, -12.218], [-2.858, 5.002, -12.154], [-4.584, 2.685, -10.446], [-0.012, 5.322, -10.406], [-1.535, 2.664, -10.364], [-3.082, 0.007, -10.328], [-0.003, 1.796, -9.823], [-3.042, 1.789, -9.776], [-4.628, 4.453, -9.765], [-1.536, 4.409, -9.736], [-6.138, 1.778, -7.9], [-4.625, 4.44, -7.876], [-3.081, 1.779, -7.874], [-1.538, 4.436, -7.852], [-1.532, 0.892, -7.26], [-4.615, 0.89, -7.253], [-6.151, 3.544, -7.244], [-3.083, 3.55, -7.246], [-6.151, 3.546, -5.345], [-1.536, 0.888, -5.355], [-3.08, 3.55, -5.347], [-4.614, 0.885, -5.351], [-4.615, 4.439, -4.729], [-6.152, 1.773, -4.729], [-1.538, 4.439, -4.733], [-3.076, 1.774, -4.732], [-4.614, 4.44, -2.836], [-6.152, 1.776, -2.836], [-1.538, 4.44, -2.836], [-3.076, 1.776, -2.836], [-3.076, 5.327, -2.205], [-4.614, 2.664, -2.205], [0.0, 0.0, -2.205], [-1.538, 2.664, -2.205], [-3.076, 5.327, -0.312], [-4.614, 2.664, -0.312], [0.0, 0.0, -0.312], [-1.538, 2.664, -0.312], [-4.614, 4.44, 0.312], [-6.152, 1.776, 0.312], [-1.538, 4.44, 0.312], [-3.076, 1.776, 0.312], [-4.614, 4.44, 2.199], [-6.152, 1.776, 2.199], [-1.538, 4.44, 2.199], [-3.076, 1.776, 2.199], [-6.152, 3.552, 2.83], [-1.538, 0.888, 2.83], [-3.076, 3.552, 2.83], [-4.614, 0.888, 2.83], [-6.145, 3.545, 4.728], [-1.535, 0.88, 4.73], [-3.073, 3.551, 4.728], [-4.612, 0.888, 4.733], [-4.611, 4.439, 5.342], [-6.155, 1.773, 5.349], [-1.53, 4.431, 5.343], [-3.069, 1.776, 5.339], [-4.606, 4.434, 7.234], [-3.07, 1.772, 7.231], [-1.527, 4.433, 7.242], [-0.004, 1.776, 7.249], [-3.065, 5.326, 7.852], [-4.608, 2.654, 7.855], [-6.141, 5.326, 7.865], [-1.547, 2.663, 7.891], [-3.063, 5.321, 9.734], [-4.618, 2.652, 9.742], [-6.127, 5.332, 9.773], [-1.556, 2.672, 9.85], [-4.583, 4.414, 10.334], [-6.143, 1.786, 10.388], [-1.528, 4.484, 10.399], [-3.116, 1.75, 10.432], [-4.36, 4.195, 12.605], [-6.03, 1.876, 12.684], [-3.517, 1.058, 12.694], [-1.474, 4.978, 12.685], [-3.342, 1.758, 14.934], [-5.111, 0.264, 15.73], [-1.152, 1.227, 16.026], [-2.022, 4.927, 17.563], [-0.502, 3.075, 17.491], [-4.461, 4.302, 17.736], [-1.321, 1.407, 19.172], [-5.086, 0.668, 19.529], [-3.553, 2.448, 19.1], [-2.054, 5.702, 21.398], [-0.461, 3.955, 21.508], [-4.41, 4.954, 21.762]]}}, {"contact_face": "(100)", "contact_strains_percent": [-0.7, -5.8], "area_angstrom2": 65.5, "formula": "C64Cu16Se37Si72", "electron_barrier_eV": 0.06, "hole_barrier_eV": 3.07, "interface_energy_J_per_m2": 1.29, "rough_electron_barrier_at_the_opposite_face_eV": 1.13, "k_mesh": [4, 4, 1], "largest_force_eV_per_angstrom": 0.065, "relaxation_settled": true, "thickest_mixed_layer_angstrom": 0.1, "contact_atoms": 53, "contact_atoms_over_3.6_angstrom_from_the_semiconductors": 37, "structure_from_the_learned_potential": {"lattice_angstrom": [[6.152, 0.0, 0.0], [0.0, 10.655, 0.0], [0.772, 5.223, 38.993]], "species": ["Se", "Se", "Se", "Cu", "Cu", "Cu", "Se", "Se", "Se", "Se", "Se", "Se", "Si", "Si", "Si", "Cu", "Si", "Si", "Si", "Si", "C", "C", "C", "C", "C", "C", "C", "C", "Si", "Si", "Si", "Si", "Si", "Si", "Si", "Si", "C", "C", "C", "C", "C", "C", "C", "C", "Si", "Si", "Si", "Si", "Si", "Si", "Si", "Si", "C", "C", "C", "C", "C", "C", "C", "C", "Si", "Si", "Si", "Si", "Si", "Si", "Si", "Si", "C", "C", "C", "C", "C", "C", "C", "C", "Si", "Si", "Si", "Si", "Si", "Si", "Si", "Si", "C", "C", "C", "C", "C", "C", "C", "C", "Si", "Si", "Si", "Si", "Si", "Si", "Si", "Si", "C", "C", "C", "C", "C", "C", "C", "C", "Si", "Si", "Si", "Si", "Si", "Si", "Si", "Si", "C", "C", "C", "C", "C", "C", "C", "C", "Si", "Si", "Si", "Si", "Si", "Si", "Si", "Si", "C", "C", "C", "C", "C", "C", "C", "C", "Si", "Si", "Si", "Si", "Si", "Si", "Si", "Si", "Se", "Se", "Se", "Se", "Se", "Se", "Se", "Si", "Se", "Cu", "Cu", "Cu", "Se", "Se", "Se", "Se", "Se", "Cu", "Cu", "Cu", "Se", "Se", "Se", "Se", "Se", "Se", "Cu", "Cu", "Cu", "Se", "Se", "Se", "Se", "Se", "Se", "Cu", "Cu", "Cu", "Se", "Se", "Se"], "cartesian_positions_angstrom": [[0.894, 8.906, -14.463], [0.895, 5.322, -14.464], [0.959, 1.784, -14.435], [4.686, 1.782, -14.038], [4.638, 5.346, -13.972], [4.636, 8.868, -13.968], [2.506, 5.38, -12.775], [2.502, 8.832, -12.771], [2.649, 1.777, -12.734], [5.063, 7.099, -11.332], [6.101, 3.663, -10.948], [6.09, 10.533, -10.927], [1.764, 4.996, -9.755], [1.746, 9.198, -9.747], [0.546, 7.09, -9.753], [3.364, 7.184, -9.733], [4.048, 4.018, -9.73], [0.648, 1.774, -9.72], [4.033, 10.171, -9.709], [3.073, 1.776, -9.615], [4.565, 4.386, -7.925], [0.046, 1.768, -7.922], [0.026, 7.094, -7.908], [1.536, 9.733, -7.902], [4.562, 9.81, -7.903], [1.544, 4.474, -7.896], [3.076, 7.106, -7.82], [3.072, 1.777, -7.736], [4.608, 6.202, -7.322], [6.118, 8.879, -7.304], [0.0, 3.564, -7.306], [4.632, 0.907, -7.228], [3.075, 8.853, -7.213], [1.555, 0.845, -7.211], [1.56, 6.24, -7.197], [3.043, 3.55, -7.179], [3.074, 8.885, -5.332], [-0.015, 8.881, -5.387], [4.634, 0.894, -5.343], [3.067, 3.562, -5.315], [1.534, 0.87, -5.335], [0.001, 3.552, -5.391], [4.627, 6.203, -5.387], [1.537, 6.219, -5.324], [4.615, 9.769, -4.721], [1.527, 9.754, -4.719], [0.007, 1.78, -4.72], [4.619, 4.445, -4.728], [3.078, 1.772, -4.718], [1.528, 4.446, -4.714], [-0.008, 7.103, -4.733], [3.089, 7.097, -4.727], [4.614, 9.767, -2.836], [1.538, 9.767, -2.836], [0.0, 1.776, -2.836], [4.614, 4.44, -2.836], [3.076, 1.776, -2.836], [1.538, 4.44, -2.836], [0.0, 7.103, -2.836], [3.076, 7.103, -2.836], [0.0, 0.0, -2.205], [3.076, 0.0, -2.205], [1.538, 2.664, -2.205], [0.0, 5.327, -2.205], [4.614, 2.664, -2.205], [3.076, 5.327, -2.205], [1.538, 7.991, -2.205], [4.614, 7.991, -2.205], [0.0, 0.0, -0.312], [3.076, 0.0, -0.312], [1.538, 2.664, -0.312], [0.0, 5.327, -0.312], [4.614, 2.664, -0.312], [3.076, 5.327, -0.312], [1.538, 7.991, -0.312], [4.614, 7.991, -0.312], [4.614, 9.767, 0.312], [1.538, 9.767, 0.312], [0.0, 1.776, 0.312], [4.614, 4.44, 0.312], [3.076, 1.776, 0.312], [1.538, 4.44, 0.312], [0.0, 7.103, 0.312], [3.076, 7.103, 0.312], [4.614, 9.767, 2.199], [1.538, 9.767, 2.199], [0.0, 1.776, 2.199], [4.614, 4.44, 2.199], [3.076, 1.776, 2.199], [1.538, 4.44, 2.199], [0.0, 7.103, 2.199], [3.076, 7.103, 2.199], [3.076, 8.879, 2.83], [0.0, 8.879, 2.83], [4.614, 0.888, 2.83], [3.076, 3.552, 2.83], [1.538, 0.888, 2.83], [0.0, 3.552, 2.83], [4.614, 6.215, 2.83], [1.538, 6.215, 2.83], [3.077, 8.882, 4.732], [0.002, 8.878, 4.731], [4.614, 0.89, 4.733], [3.075, 3.552, 4.733], [1.537, 0.889, 4.73], [0.001, 3.555, 4.735], [4.614, 6.216, 4.73], [1.539, 6.216, 4.731], [4.618, 9.768, 5.341], [1.538, 9.769, 5.342], [0.001, 1.779, 5.345], [4.612, 4.441, 5.346], [3.073, 1.776, 5.343], [1.539, 4.442, 5.35], [0.001, 7.1, 5.342], [3.076, 7.104, 5.341], [3.076, 7.109, 7.241], [3.07, 1.773, 7.246], [4.624, 9.767, 7.245], [0.001, 7.096, 7.246], [0.002, 1.785, 7.25], [4.607, 4.44, 7.251], [1.537, 9.771, 7.249], [1.541, 4.446, 7.259], [3.086, 10.65, 7.848], [4.606, 2.66, 7.852], [1.538, 7.991, 7.848], [4.616, 7.987, 7.851], [0.002, 0.013, 7.86], [6.146, 5.319, 7.864], [1.54, 2.674, 7.873], [3.077, 5.344, 7.873], [4.59, 2.648, 9.759], [3.1, 10.633, 9.765], [1.529, 7.998, 9.761], [4.621, 7.984, 9.762], [6.131, 5.309, 9.792], [0.004, 0.03, 9.796], [1.542, 2.684, 9.801], [3.076, 5.366, 9.8], [1.544, 9.779, 10.318], [-0.002, 7.089, 10.343], [3.064, 1.746, 10.369], [4.579, 4.414, 10.369], [4.648, 9.743, 10.37], [6.139, 1.818, 10.396], [1.54, 4.476, 10.408], [3.073, 7.156, 10.445], [1.646, 9.957, 12.64], [4.326, 3.964, 12.662], [2.945, 1.455, 12.678], [1.626, 4.874, 12.668], [0.214, 6.969, 12.665], [6.076, 2.135, 12.676], [4.863, 9.369, 12.67], [3.025, 7.971, 12.716], [3.0, 7.115, 14.782], [5.261, 7.006, 15.267], [5.057, 10.503, 15.748], [5.03, 3.524, 15.817], [2.774, 3.481, 15.819], [2.8, 10.538, 15.823], [0.022, 1.679, 16.632], [0.157, 5.315, 16.529], [0.157, 8.713, 16.539], [2.427, 1.685, 17.49], [2.438, 5.091, 17.607], [2.452, 8.897, 17.58], [4.74, 1.673, 18.536], [4.777, 5.323, 18.376], [4.781, 8.71, 18.378], [1.674, 3.389, 19.234], [1.783, 7.004, 19.055], [1.684, 10.607, 19.231], [5.442, 3.482, 20.08], [5.514, 7.013, 20.048], [5.457, 10.543, 20.089], [3.104, 3.456, 21.066], [3.136, 7.008, 20.975], [3.106, 10.56, 21.066], [0.062, 1.682, 21.77], [0.082, 5.23, 21.703], [0.085, 8.782, 21.702], [2.321, 1.686, 22.798], [2.352, 5.271, 22.787], [2.352, 8.754, 22.79], [4.721, 1.677, 23.556], [4.76, 5.225, 23.528], [4.76, 8.784, 23.526]]}, "structure_relaxed_in_r2scan": {"lattice_angstrom": [[6.152, 0.0, 0.0], [0.0, 10.655, 0.0], [0.828, 5.24, 38.949]], "species": ["Se", "Se", "Se", "Cu", "Cu", "Cu", "Se", "Se", "Se", "Se", "Se", "Se", "Si", "Si", "Si", "Cu", "Si", "Si", "Si", "Si", "C", "C", "C", "C", "C", "C", "C", "C", "Si", "Si", "Si", "Si", "Si", "Si", "Si", "Si", "C", "C", "C", "C", "C", "C", "C", "C", "Si", "Si", "Si", "Si", "Si", "Si", "Si", "Si", "C", "C", "C", "C", "C", "C", "C", "C", "Si", "Si", "Si", "Si", "Si", "Si", "Si", "Si", "C", "C", "C", "C", "C", "C", "C", "C", "Si", "Si", "Si", "Si", "Si", "Si", "Si", "Si", "C", "C", "C", "C", "C", "C", "C", "C", "Si", "Si", "Si", "Si", "Si", "Si", "Si", "Si", "C", "C", "C", "C", "C", "C", "C", "C", "Si", "Si", "Si", "Si", "Si", "Si", "Si", "Si", "C", "C", "C", "C", "C", "C", "C", "C", "Si", "Si", "Si", "Si", "Si", "Si", "Si", "Si", "C", "C", "C", "C", "C", "C", "C", "C", "Si", "Si", "Si", "Si", "Si", "Si", "Si", "Si", "Se", "Se", "Se", "Se", "Se", "Se", "Se", "Si", "Se", "Cu", "Cu", "Cu", "Se", "Se", "Se", "Se", "Se", "Cu", "Cu", "Cu", "Se", "Se", "Se", "Se", "Se", "Se", "Cu", "Cu", "Cu", "Se", "Se", "Se", "Se", "Se", "Se", "Cu", "Cu", "Cu", "Se", "Se", "Se"], "cartesian_positions_angstrom": [[0.866, 8.958, -14.353], [0.867, 5.25, -14.366], [0.937, 1.777, -14.358], [4.664, 1.773, -13.972], [4.597, 5.323, -13.89], [4.6, 8.877, -13.874], [2.473, 5.286, -12.632], [2.469, 8.925, -12.614], [2.645, 1.78, -12.671], [5.066, 7.079, -11.295], [6.086, 3.668, -10.944], [6.057, 10.525, -10.942], [1.789, 5.016, -9.79], [1.762, 9.192, -9.813], [0.561, 7.1, -9.736], [3.261, 7.124, -9.774], [4.039, 4.014, -9.721], [0.619, 1.764, -9.724], [4.018, 10.193, -9.696], [3.042, 1.78, -9.631], [4.568, 4.387, -7.924], [0.046, 1.768, -7.923], [0.036, 7.096, -7.902], [1.545, 9.737, -7.924], [4.564, 9.813, -7.907], [1.55, 4.48, -7.907], [3.086, 7.108, -7.807], [3.073, 1.784, -7.734], [4.616, 6.206, -7.329], [6.128, 8.884, -7.318], [0.009, 3.565, -7.319], [4.631, 0.911, -7.23], [3.072, 8.857, -7.225], [1.559, 0.843, -7.222], [1.568, 6.237, -7.201], [3.043, 3.558, -7.181], [3.076, 8.886, -5.334], [-0.014, 8.88, -5.387], [4.632, 0.894, -5.34], [3.067, 3.562, -5.312], [1.533, 0.869, -5.336], [0.004, 3.548, -5.39], [4.63, 6.2, -5.384], [1.538, 6.215, -5.322], [4.617, 9.769, -4.728], [1.528, 9.755, -4.726], [0.007, 1.779, -4.727], [4.622, 4.444, -4.734], [3.078, 1.773, -4.726], [1.528, 4.445, -4.719], [-0.006, 7.102, -4.74], [3.091, 7.098, -4.736], [4.614, 9.767, -2.836], [1.538, 9.767, -2.836], [0.0, 1.776, -2.836], [4.614, 4.44, -2.836], [3.076, 1.776, -2.836], [1.538, 4.44, -2.836], [0.0, 7.103, -2.836], [3.076, 7.103, -2.836], [0.0, 0.0, -2.205], [3.076, 0.0, -2.205], [1.538, 2.664, -2.205], [0.0, 5.327, -2.205], [4.614, 2.664, -2.205], [3.076, 5.327, -2.205], [1.538, 7.991, -2.205], [4.614, 7.991, -2.205], [0.0, 0.0, -0.312], [3.076, 0.0, -0.312], [1.538, 2.664, -0.312], [0.0, 5.327, -0.312], [4.614, 2.664, -0.312], [3.076, 5.327, -0.312], [1.538, 7.991, -0.312], [4.614, 7.991, -0.312], [4.614, 9.767, 0.312], [1.538, 9.767, 0.312], [0.0, 1.776, 0.312], [4.614, 4.44, 0.312], [3.076, 1.776, 0.312], [1.538, 4.44, 0.312], [0.0, 7.103, 0.312], [3.076, 7.103, 0.312], [4.614, 9.767, 2.199], [1.538, 9.767, 2.199], [0.0, 1.776, 2.199], [4.614, 4.44, 2.199], [3.076, 1.776, 2.199], [1.538, 4.44, 2.199], [0.0, 7.103, 2.199], [3.076, 7.103, 2.199], [3.076, 8.879, 2.83], [0.0, 8.879, 2.83], [4.614, 0.888, 2.83], [3.076, 3.552, 2.83], [1.538, 0.888, 2.83], [0.0, 3.552, 2.83], [4.614, 6.215, 2.83], [1.538, 6.215, 2.83], [3.076, 8.878, 4.73], [0.0, 8.874, 4.728], [4.613, 0.886, 4.73], [3.074, 3.548, 4.729], [1.536, 0.885, 4.727], [-0.0, 3.55, 4.731], [4.613, 6.211, 4.728], [1.538, 6.211, 4.727], [4.617, 9.765, 5.344], [1.536, 9.766, 5.344], [0.001, 1.775, 5.347], [4.611, 4.437, 5.348], [3.072, 1.773, 5.345], [1.538, 4.439, 5.351], [0.0, 7.097, 5.344], [3.075, 7.101, 5.343], [3.074, 7.103, 7.234], [3.068, 1.768, 7.238], [4.621, 9.762, 7.238], [-0.001, 7.094, 7.238], [0.002, 1.78, 7.242], [4.606, 4.434, 7.242], [1.534, 9.765, 7.241], [1.539, 4.443, 7.25], [3.082, 10.645, 7.853], [4.604, 2.654, 7.858], [1.537, 7.987, 7.856], [4.612, 7.982, 7.859], [-0.001, 0.01, 7.866], [6.142, 5.316, 7.867], [1.539, 2.671, 7.877], [3.078, 5.338, 7.88], [4.586, 2.642, 9.749], [3.089, 10.629, 9.752], [1.527, 7.992, 9.758], [4.616, 7.983, 9.754], [6.123, 5.309, 9.775], [0.002, 0.029, 9.788], [1.538, 2.682, 9.788], [3.072, 5.356, 9.793], [1.537, 9.772, 10.327], [-0.006, 7.088, 10.348], [3.054, 1.741, 10.384], [4.576, 4.403, 10.385], [4.64, 9.743, 10.376], [6.134, 1.82, 10.407], [1.529, 4.476, 10.411], [3.07, 7.14, 10.456], [1.628, 9.926, 12.661], [4.342, 3.943, 12.665], [2.9, 1.406, 12.678], [1.61, 4.922, 12.66], [0.181, 6.994, 12.656], [6.079, 2.154, 12.68], [4.842, 9.419, 12.672], [3.039, 7.966, 12.754], [2.952, 7.099, 14.798], [5.173, 7.017, 15.397], [5.058, 10.517, 15.909], [5.029, 3.546, 15.934], [2.781, 3.447, 15.84], [2.805, 10.596, 15.863], [0.029, 1.703, 16.736], [0.195, 5.334, 16.532], [0.19, 8.713, 16.534], [2.431, 1.703, 17.552], [2.456, 5.075, 17.649], [2.453, 8.927, 17.638], [4.731, 1.69, 18.643], [4.81, 5.333, 18.396], [4.813, 8.713, 18.394], [1.679, 3.402, 19.285], [1.826, 7.01, 19.076], [1.685, 10.625, 19.273], [5.42, 3.5, 20.122], [5.576, 7.022, 20.071], [5.439, 10.548, 20.131], [3.111, 3.457, 21.144], [3.147, 7.015, 21.036], [3.116, 10.582, 21.133], [0.071, 1.699, 21.868], [0.085, 5.216, 21.703], [0.089, 8.818, 21.698], [2.301, 1.687, 22.897], [2.366, 5.294, 22.8], [2.366, 8.745, 22.794], [4.726, 1.691, 23.672], [4.79, 5.233, 23.549], [4.791, 8.79, 23.543]]}}], "notes_on_the_results": {"notes": ["the search could add or remove atoms at the chemical potentials given, as if from a reservoir, and the interface energy includes what that gained; had the two crystals been their only source, with pure elements left over, the same cells would give 1.58 J/m², or less if those elements reacted in turn"]}, "run_times": ["structure search with the learned potential PET-MAD, 2 runs (97 to 189 atoms): 450 to 1,278 s each on 16 vCPUs (AMD EPYC).", "r²SCAN relaxation in our DFT code, 2 runs (97 to 189 atoms): 213 to 313 s each on 16 vCPUs (AMD EPYC).", "r²SCAN single point in our DFT code (97 atoms): 137 s on 16 vCPUs (AMD EPYC).", "r²SCAN single point in our DFT code (189 atoms): 430 s on 16 vCPUs (Intel Xeon)."]}